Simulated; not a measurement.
{"formula": "MgSiN2", "space_group": "Pna2_1", "property": "point defect", "of": {"defect": "interstitial Si"}, "method": {"name": "r²SCAN supercell at one k-point, searched from several starting structures in PBEsol, corrected for its size, and set against HSE06's band edges", "program": "VASP 6.6.1, with our DFT code for the band edges and the permittivity, and pydefect 0.10.1 for the correction", "known_error": "This sort of defect wasn't checked systematically, but donors' levels deeper than 0.1 eV were 0.4 eV from measured ones on average, and anion vacancies' 0.6 eV; formation energies were 0.5 eV off for Schottky and Frenkel pairs, nearly all in halides, and a like calculation of neutral oxygen vacancies was 0.8 eV off."}, "notes": ["Charges from +4 to −2 were calculated, in a supercell of 64 atoms whose images lie 9.7 Å apart. There, at one mean-value k-point, away from Γ, VASP relaxed 26 defect structures with PBEsol, and then, with r²SCAN, the best at each charge that the defect held. A relaxation stops, often at its first step in the second functional, once it is predicted to gain under 4 meV more in the first or 8 meV in the second, and that gain is counted. One that runs out of steps may have up to 50 meV left. The size correction (after Kumagai and Oba) uses a static permittivity of 7.5 to 9.3 by axis.", "The remaining notes are on the crystal's structure and ground state.", "The gap in r²SCAN is typically 20 to 30% too narrow, by our tests."], "caution": "Some of these results are doubtful; see the notes after them.", "structure": {"cell": {"a": 5.271, "b": 6.454, "c": 4.985}, "sites": [["Mg", "4a", 0.0846, 0.1228, 0], ["Si", "4a", 0.0701, 0.6255, 0.0124], ["N", "4a", 0.0484, 0.5953, 0.3594], ["N", "4a", 0.1094, 0.1557, 0.423]], "relaxed_in": "r²SCAN", "starting_structure": "a calculated one from the Materials Project"}, "values": {"host_band_gap_eV": 5.53, "stable_charges": [4, 2, 1, 0, -1, -2], "transition_levels": [{"charges": "+4/+2", "above_valence_band_eV": 1.65, "below_conduction_band_eV": 3.88}, {"charges": "+2/+1", "above_valence_band_eV": 3.25, "below_conduction_band_eV": 2.28}, {"charges": "+1/0", "above_valence_band_eV": 3.41, "below_conduction_band_eV": 2.12}, {"charges": "0/-1", "above_valence_band_eV": 3.92, "below_conduction_band_eV": 1.61}, {"charges": "-1/-2", "above_valence_band_eV": 4.39, "below_conduction_band_eV": 1.14}], "formation_energy_with_fermi_level_at_valence_band_top_eV": {"+4": -1.52, "+3": 0.24, "+2": 1.78, "+1": 5.03, "0": 8.44, "-1": 12.36, "-2": 16.75}, "formation_energy_with_fermi_level_in_mid_gap_eV": 7.31, "growth_for_these_energies": {"favours_the_defect": "most", "chemical_potentials_from_elements_at_0_K_eV": {"Si": 0.0}, "in_equilibrium_with": ["elemental Si"]}, "opposite_growth": {"chemical_potentials_from_elements_at_0_K_eV": {"Si": -2.57}, "in_equilibrium_with": ["N₂ gas at 1000 K and 1 bar", "solid Mg₃N₂ from the Materials Project"], "adds_to_formation_energy_eV": 2.57}, "unpaired_electrons": {"+4": 0, "+2": 0, "+1": 1, "0": 0, "-1": 1, "-2": 0}, "capture_of_a_carrier": {"charge_before": 1, "captures": "hole", "zero_phonon_line_eV": 3.25, "relaxation_energy_eV": 1.64, "mean_phonon_energy_meV": null, "huang_rhys_factor": null, "classical_barrier_to_nonradiative_capture_eV": null, "emission_peak_if_radiative_eV": 1.61, "emission_width_at_300_K_eV": 0.77}}, "ground_state": {"method": "r²SCAN", "program": "our DFT code", "energy_above_hull_meV_per_atom": 0, "magnetic_order": "none"}, "notes_on_the_results": {"notes": ["Aligned by the mean electrostatic potential, HSE06's valence-band top lies 0.67 eV below r²SCAN's, and its conduction-band bottom 0.09 eV above r²SCAN's, whose gap is 4.78 eV with the supercell's settings. Unless it is said below, a deep level stays put while those edges move, so its depth changes by that edge's shift.", "The level (+4/+2) takes more than one electron at once (negative U), and there the charge +3 lies 0.11 eV higher.", "At a charge of +2, it has 3 N at 1.81 to 1.88 Å. At a charge of +1, with one unpaired electron and 42% of the atoms' spin on one Si, it has 2 N at 1.73 to 1.93 Å, and one Mg atom has moved 0.8 Å away from it. At a charge of +4, it has 4 N at 1.71 to 1.89 Å, and one Mg atom has moved 2.1 Å away from it. At a charge of 0, it has 2 N at 1.81 to 1.99 Å, and one N atom has moved 0.8 Å away from it. At a charge of −1, with one unpaired electron and 61% of the atoms' spin on one Si and one N, it has 1 N at 1.70 Å, and one N atom has moved 1.3 Å away from it.", "At a charge of +1 the defect can capture a hole from the valence-band top, which frees 3.25 eV. The atoms then rearrange, by 17.0 amu^½ Å in mass-weighted distance, and give 1.64 eV to phonons, so the emission peaks at 1.61 eV. Of that relaxation, 0.26 eV is the correction for the cell's size, mostly for the ions' polarisation beyond it. The motion and its forces are only those within the cell. An atom moves by 1.5 Å or more, so that distance is too long if a like site lies nearer. By the forces that set off that motion, the phonons' mean energy is 46 meV, and so the Huang–Rhys factor is 36. That makes the band 0.64 eV wide at half its height in the cold, and 0.77 eV at 300 K. The two states' parabolas cross 0.40 eV up, which is the classical barrier to capture without light. Any error in HSE06's gap passes into these energies. One pair of parabolas doesn't describe so long a move, so the phonons' energy, the Huang–Rhys factor and the barrier can't be trusted. In our tests in GaN, this method's emission peaks were 0.15 to 0.9 eV too low.", "N₂ is taken as no richer than at 1000 K and 1 bar, and all else is at 0 K. With the Fermi level less than 0.38 eV above the valence-band top its energy is below zero, so it would form until it had pushed the Fermi level back.", "The size correction reaches 5.0 eV, so the energy at a charge of +4, +3 and +2 is less sure. The charge +1 is stable by only 0.08 eV, which is within this method's error, so it may not be stable at all. Its structure at a charge of −2 isn't described here, and may differ by bonds that are broken or made. Each charge's spin was chosen in PBEsol, at a k-point that splits degenerate levels, so a higher one may be the true one. Only its likeliest places were calculated, so a lower one may have been missed. At a charge of +4 it has pushed one Mg so far that it may have taken that atom's site, and left that atom as the interstitial. The two may then cost less apart. Only the nearest neighbours are listed, so longer bonds may be left out. HSE06 often makes so wide a gap too narrow, by a few tenths of an eV or, in the widest, by over 2 eV, so levels may lie further from one edge or both than is given, and one just inside the true gap may be missed. The edges' error also passes into the formation energies of charged states, and of those with a shallow or localised carrier.", "The remaining notes are on the crystal's structure and ground state.", "Learned potentials relaxed some other structures of this formula and put them higher, and DFT didn't calculate them, so one may still be lower."]}, "run_times": {"this_property": ["Our DFT code, r²SCAN single point (16 atoms, 72 k-points): 8 s on 4 vCPUs (Intel Xeon).", "Our DFT code, HSE06 single point with band energies (16 atoms, 36 k-points, bands at 1 k-point): 19 s on 16 vCPUs (AMD EPYC).", "Our DFT code, r²SCAN single point with band energies (16 atoms, 108 k-points, bands at 4 k-points): 9 s on 4 vCPUs (AMD EPYC).", "Our DFT code, r²SCAN DFPT Γ-point phonons, permittivity and Born charges with their ground state (16 atoms, 72 k-points, 288-point k-mesh for the field's response in a reduced basis): 4.5 min on 16 vCPUs (AMD EPYC).", "pydefect, finite-size charge corrections, 29 runs: 2 to 3 s each on 4 vCPUs, summing to 59 s.", "Its runs, timed or not, include those on the perfect crystal, and any on an element, but not those behind its hull of competing phases."]}}